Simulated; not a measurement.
{"formula": "CdAl4Sb4S", "space_group": "R3m", "property": "point defect", "of": {"defect": "Si on Al's site", "site": ["Al", "3a", 0, 0, 0.5973]}, "method": {"name": "DD-RSH-CAM supercell at one k-point, with the atoms held where r²SCAN+rVV10 left them after a search in PBEsol, and corrected for its size", "program": "VASP 6.6.1, with our DFT code for the band gap and the permittivities, and pydefect 0.10.1 for the correction", "known_error": "Seventeen donors' levels were 0.19 eV from measured ones on average, but the six deeper than 0.1 eV were 0.4 off and the worst 1.7."}, "notes": ["Charges from +1 to −1 were calculated, in a supercell of 70 atoms whose images lie 11.4 Å apart. There, at one mean-value k-point, away from Γ, VASP relaxed 14 defect structures with PBEsol, and then, with r²SCAN+rVV10, the best at each charge that the defect held. A relaxation stops, often at its first step in the second functional, once it is predicted to gain under 4 meV more in the first or 8 meV in the second, and that gain is counted. One that runs out of steps may have up to 50 meV left. The size correction (after Kumagai and Oba) uses a static permittivity of 11.3. Of three sites it is on the one that is lowest at a charge of +1, by 0.18 and 0.39 eV in PBEsol. Its other charges were started only there, and on another site its levels may differ. Of the four sites that Al has, only three were calculated.", "Only the nearest neighbours are listed, so longer bonds may be left out.", "A shallow level's depth isn't the hybrid's own, since the model takes its mass and permittivity from the study in r²SCAN.", "The remaining notes are on the crystal's structure and ground state.", "Without spin–orbit coupling, a narrow gap in r²SCAN+rVV10 of a compound of Sb, Te, Hg or Tl can be too wide as well as too narrow.", "With spin–orbit coupling a gap in r²SCAN+rVV10 is usually too narrow, so it needn't be nearer the real one than the gap without."], "structure": {"cell": {"a": 4.325, "c": 52.529}, "sites": [["Cd", "3a", 0, 0, 0], ["Al", "3a", 0, 0, 0.1961], ["Al", "3a", 0, 0, 0.3936], ["Al", "3a", 0, 0, 0.5973], ["Al", "3a", 0, 0, 0.7948], ["Sb", "3a", 0, 0, 0.1452], ["Sb", "3a", 0, 0, 0.5465], ["Sb", "3a", 0, 0, 0.744], ["Sb", "3a", 0, 0, 0.9475], ["S", "3a", 0, 0, 0.3504]], "relaxed_in": "r²SCAN+rVV10", "starting_structure": "a calculated one, made by putting other elements into a structure from the Materials Project or the Crystallography Open Database and relaxing it with the learned potential PET-OMat"}, "values": {"host_band_gap_eV": 1.46, "stable_charges": [1, 0], "transition_levels": [{"charges": "+1/0", "above_valence_band_eV": 1.43, "below_conduction_band_eV": 0.02, "kind": "shallow donor"}]}, "ground_state": {"method": "r²SCAN+rVV10", "program": "our DFT code", "energy_above_hull_meV_per_atom": 16, "magnetic_order": "none"}, "notes_on_the_results": {"notes": ["VASP then ran DD-RSH-CAM on three of the defect's structures and on the perfect cell, with the atoms held. Those are the states that were stable in r²SCAN or might become so, and the hybrid hasn't tested any other charge. The valence-band top is the perfect cell's highest level, moved by r²SCAN's step from its k-point to the true top, and the gap of 1.5 eV is DD-RSH-CAM's by our DFT code. These values leave out spin–orbit coupling, which narrows the ground state's gap by 0.20 eV. DD-RSH-CAM's share of exact exchange falls from 100% at short range to 11% at long range, which is the inverse of the crystal's electronic permittivity, and is half way between at 0.4 Å.", "As the Fermi level rises through the gap, the defect's charge goes from +1 to 0. (+1/0) is shallow: no deeper state of its electron was found, and a hydrogen-like model with a calculated band mass of 0.2 free-electron masses binds it by roughly 0.022 eV. No negative state was found to be stable in the gap (though the crossing (+1/−1) lies only 0.46 eV inside the conduction band).", "Counting from the valence-band top, the study from r²SCAN+rVV10's energies, in HSE06's gap of 1.3 eV, has (+1/0) shallow, about 0.022 eV from the conduction-band bottom by a hydrogen-like model.", "At a charge of +1, it has 4 Sb at 2.59 to 2.62 Å, where Al had 4 Sb at 2.65 Å."]}, "run_times": {"this_property": ["Our DFT code, r²SCAN DFPT permittivity and Born charges with their ground state (10 atoms, 100 k-points, 200-point k-mesh for the density and further k-points of its own for the field's response): 58 s on 16 vCPUs (AMD EPYC).", "Our DFT code, RPA@r²SCAN dielectric matrix at one q-point with its ground state (10 atoms, 4 k-points, 1,183 empty bands, 150 eV screening cutoff): 23 s on 16 vCPUs (Intel Xeon).", "Our DFT code, DD-RSH-CAM single point (10 atoms, 64 k-points): 63 s on 16 vCPUs (Intel Xeon).", "Our DFT code, r²SCAN single point, 2 runs (10 atoms): 10 s (49 k-points) and 15 s (169 k-points) on 4 vCPUs (AMD EPYC).", "Our DFT code, r²SCAN single point with band energies, 2 runs (10 atoms, 49 k-points): 8 s (bands at 3 k-points) and 13 s (bands at 28 k-points) on 4 vCPUs (AMD EPYC).", "Our DFT code, HSE06 single point (10 atoms, 64 k-points): 55 s on 16 vCPUs (Intel Xeon).", "Our DFT code, r²SCAN single point with band energies (10 atoms, 100 k-points, bands at 4 k-points): 16 s on 4 vCPUs (Intel Xeon Platinum 8124M).", "Our DFT code, r²SCAN DFPT Γ-point phonons, permittivity and Born charges with their ground state (10 atoms, 100 k-points, 200-point k-mesh for the density and further k-points of its own for the field's response): 5.7 min on 4 vCPUs (Intel Xeon 6975P-C).", "pydefect, finite-size charge corrections, 15 runs: 2 to 6 s each on 4 vCPUs (Intel Xeon), summing to 44 s.", "Its runs, timed or not, include those on the perfect crystal, and the semilocal search for the defect's structures."]}}